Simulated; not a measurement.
{"formula": "NaBaNdGe3O9", "space_group": "P2_12_12_1", "property": "Bader charges", "method": {"name": "r²SCAN, with Bader's analysis of the density", "program": "our DFT code", "known_error": "In our tests on ten compounds of lanthanides with 4f in the core, our DFT code's charge on the lanthanide was 0.03 to 0.08 e higher than VASP's, and no other element's differed by more."}, "notes": ["A Bader charge is not an oxidation state: in a salt it's usually smaller, and in an alloy it also counts how the atoms share the space.", "Our own script averages the atoms' charges, and gives any maximum of the density on a bond between two like atoms of a non-metal or metalloid to those atoms.", "The remaining notes are on the crystal's structure and ground state.", "Nd is calculated as trivalent, with its 4f electrons held in the core, so their moment and levels are left out. Its PAW file is pslibrary's, regenerated with an added f projector that was set by agreement with VASP.", "The gap in r²SCAN is usually too narrow, but the 4f levels that are left out, above all Pr's and Tb's, can really lie inside a wide gap, and make the real one narrower still."], "structure": {"cell": {"a": 5.876, "b": 11.685, "c": 12.93}, "sites": [["Na", "4a", 0.0664, 0.2187, 0.3858], ["Ba", "4a", 0.107, 0.8845, 0.4184], ["Nd", "4a", 0.1214, 0.5339, 0.3579], ["Ge", "4a", 0.0985, 0.1418, 0.6375], ["Ge", "4a", 0.1023, 0.4124, 0.6163], ["Ge", "4a", 0.1107, 0.7958, 0.6889], ["O", "4a", 0.0031, 0.5114, 0.53], ["O", "4a", 0.0352, 0.5399, 0.9365], ["O", "4a", 0.1117, 0.2712, 0.5606], ["O", "4a", 0.1166, 0.667, 0.7651], ["O", "4a", 0.1195, 0.9024, 0.7888], ["O", "4a", 0.1318, 0.8793, 0.1867], ["O", "4a", 0.1391, 0.5629, 0.1758], ["O", "4a", 0.1356, 0.3023, 0.8829], ["O", "4a", 0.142, 0.1886, 0.1193]], "relaxed_in": "r²SCAN", "starting_structure": "a measured one from the Crystallography Open Database"}, "values": {"mean_charges_e": {"Na": 0.89, "Ba": 1.68, "Nd": 2.29, "Ge": 2.43, "O": -1.35}, "mean_basin_volumes_Å3": {"Na": 8.9, "Ba": 24.8, "Nd": 16.9, "Ge": 8.0, "O": 16.4}}, "ground_state": {"method": "r²SCAN", "program": "our DFT code", "energy_above_hull_meV_per_atom": 0, "magnetic_order_without_4f_moments": "none"}, "run_times": {"this_property": ["Our DFT code, r²SCAN single point with Bader charges (60 atoms, 60 k-points): 2.5 min on 16 vCPUs (Intel Xeon)."]}}